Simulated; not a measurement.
{"formula": "MoSi2", "space_group": "I4/mmm", "property": "core-level binding energy in X-ray photoemission", "of": {"line": "Mo 3d5/2"}, "method": {"name": "HSE06 without the valence electrons' spin–orbit coupling, with a core electron taken out of one atom in a supercell of 27 atoms, and the valence electrons relaxed (ΔSCF)", "program": "The DFT code for the core holes in HSE06, with its own PAW data, and the DFT code for the rest", "known_error": "In our tests without moments, this calculation in HSE06 put 15 measured lines of elements past Ti too low by 0.4 to 2.8 eV, so only differences between one element's crystals should be set against measurements. None of those tests took the electron out of a crystal that is treated as having no gap, as is done here."}, "notes": ["The energies are the calculation's own, with no measured line to set their scale. In the supercell, the DFT code's search for a lower state of the electrons was off. Satellites, vibrations and surfaces are left out."], "structure": {"cell": {"a": 3.202, "c": 7.819}, "sites": [["Mo", "2a", 0, 0, 0], ["Si", "4e", 0, 0, 0.3353]], "relaxed_in": "r²SCAN", "starting_structure": "a measured one from the Crystallography Open Database"}, "values": {"binding_energy_from_the_fermi_level_eV": 226.47, "counted_from": "the Fermi level"}, "ground_state": {"method": "r²SCAN", "program": "dft", "energy_above_hull_meV_per_atom": 0, "magnetic_order": "none"}, "notes_on_the_results": {"notes": ["The same calculation in plain r²SCAN gives 228.11 eV. Part of that difference is the core's own, and alike in all of the element's crystals.", "The energies include +0.08 eV, by which a finer search of the k-points moves their zero in the ground state's own functional.", "In rigid bands the hole's electron would lie 0.49 eV above the Fermi level on average, so it was taken out of the supercell. The charged supercell's potential is aligned by the far atoms, with no other correction for its images. The crystal may not screen that charge fully, which would leave the energy a little too low. We haven't tested the supercell's size in HSE06.", "The DFT code warns that the energy may depend on the supercell's size."]}, "run_times": {"this_property": ["HSE06 single point (3 atoms, 576 k-points): 16 s on 16 vCPUs (AMD EPYC).", "r²SCAN single point (3 atoms, 576 k-points): 4 s on 4 vCPUs (AMD EPYC).", "HSE06 ΔSCF core-level binding energy from a ground state and a spin-polarised core-hole run (27 atoms, 4×4×4 k-mesh): 2.7 min on 32 vCPUs (Intel Xeon).", "r²SCAN ΔSCF core-level binding energy from a ground state and a spin-polarised core-hole run (27 atoms, 4×4×4 k-mesh): 25 s on 16 vCPUs (Intel Xeon).", "Together these used 97 vCPU-minutes."]}}